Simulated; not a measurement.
{"formula": "Sr2SnO4", "space_group": "Cmce", "property": "point defect", "of": {"defect": "Sr on Sn's site"}, "method": {"name": "r²SCAN supercell at one k-point, searched from several starting structures in PBEsol, corrected for its size, and set against HSE06's band edges", "program": "VASP 6.6.1, with our DFT code for the band edges and the permittivity, and pydefect 0.10.1 for the correction", "known_error": "This sort of defect wasn't checked systematically, but donors' levels deeper than 0.1 eV were 0.4 eV from measured ones on average, and anion vacancies' 0.6 eV; formation energies were 0.5 eV off for Schottky and Frenkel pairs, nearly all in halides, and a like calculation of neutral oxygen vacancies was 0.8 eV off."}, "notes": ["Charges from +2 to −2 were calculated, in a supercell of 84 atoms whose images lie 11.6 Å apart. There, at one mean-value k-point, away from Γ, VASP relaxed 17 defect structures with PBEsol, and then, with r²SCAN, the best at each charge that the defect held. A relaxation stops, often at its first step in the second functional, once it is predicted to gain under 4 meV more in the first or 8 meV in the second, and that gain is counted. One that runs out of steps may have up to 50 meV left. The size correction (after Kumagai and Oba) uses a static permittivity of 11 to 28 by axis.", "Only the nearest neighbours are listed, so longer bonds may be left out.", "The remaining notes are on the crystal's structure and ground state.", "The gap in r²SCAN is typically 20 to 30% too narrow, by our tests."], "caution": "Some of these results are doubtful; see the notes after them.", "values": {"stable_charges": null, "transition_levels": null, "formation_energy_with_fermi_level_at_valence_band_top_eV": null, "formation_energy_with_fermi_level_in_mid_gap_eV": null}, "structure": {"cell": {"a": 5.719, "b": 12.534, "c": 5.806}, "sites": [["Sr", "8f", 0, 0.1469, 0.4873], ["Sn", "4a", 0, 0, 0], ["O", "8e", 0.25, 0.4834, 0.25], ["O", "8f", 0, 0.1628, 0.0466]], "relaxed_in": "r²SCAN", "starting_structure": "a calculated one from the Materials Project"}, "ground_state": {"method": "r²SCAN", "program": "our DFT code", "energy_above_hull_meV_per_atom": 0, "magnetic_order": "none"}, "notes_on_the_results": {"notes": ["The band edges are HSE06's, by our DFT code, 4.6 eV apart. Aligned by the mean electrostatic potential, HSE06's valence-band top lies 0.77 eV below r²SCAN's, and its conduction-band bottom 0.15 eV above r²SCAN's, whose gap is 3.68 eV with the supercell's settings. These values leave out spin–orbit coupling, which hardly changes the ground state's gap. Unless it is said below, a deep level stays put while those edges move, so its depth changes by that edge's shift.", "The defect's levels aren't settled, since at a charge of +2 a run didn't finish or didn't settle.", "The study goes on without counting those runs of the defect, so none of the numbers below is settled. As the Fermi level rises through the gap, the defect's charge goes from 0 to −1, then −2. (0/−1) isn't settled: at a charge of 0, a further hole may well be held like the one before it, but this method can't show by how much. (−1/−2) lies 1.97 eV above the valence-band top and 2.63 eV below the conduction-band bottom: its hole traps itself on a single O (one with 4 Sr neighbours). That comes from the closed shell's own orbital, counted from the band edge, which avoids the self-interaction that spreads such a carrier. This level moves with that edge, so HSE06's shift is no part of its depth. It isn't known whether the defect can turn positive.", "At a charge of −2, it has 6 O at 2.28 to 2.41 Å, where Sn had 6 O at 2.05 Å. At a charge of −1 the defect has the trapped hole. 68% of its orbital is on one O, with 16% on another O, 4.7 Å away. The first O's 4 bonds to Sr, of 2.27 to 2.47 Å, change by between −0.06 and +0.29 Å.", "Formation energy, not settled: 2.57 eV with the Fermi level in mid-gap (5.09 eV or less at the valence-band top and −2.04 eV at the conduction-band bottom), under the conditions of growth that favour the defect most, with chemical potentials, counted from the elements at 0 K, of −4.85 eV for Sr and −4.39 eV for Sn, in equilibrium with O₂ gas at 1000 K and 1 bar and solid SrO from the Materials Project. Under the conditions that favour it least, it costs 2.45 eV more. Where the energy is below zero, the defect would form until it had moved the Fermi level.", "At a charge of −1 the defect can capture an electron from the conduction-band bottom, which frees 2.63 eV. Its luminescence isn't settled, since its levels aren't, so these numbers are only for information. The atoms then move, by 3.9 amu^½ Å in mass-weighted distance, and give 0.81 eV to phonons, so the emission peaks at 1.82 eV. Of that relaxation, 0.36 eV is the correction for the cell's size, mostly for the ions' polarisation beyond it. The motion and its forces are only those within the cell. By the forces that set off that motion, the phonons' mean energy is 46 meV, and so the Huang–Rhys factor is 18. That makes the band 0.45 eV wide at half its height in the cold, and 0.54 eV at 300 K. The two states' parabolas cross 1.0 eV up, which is the classical barrier to capture without light. Any error in HSE06's gap passes into these energies.", "At a charge of +2 at least one starting structure didn't settle, or rearranged the whole cell, and is left out.", "These further numbers aren't settled. States at a charge of +2 and 0 aren't counted, since this method can't put a further, loosely held hole on the same footing as the trapped first one. If they are counted, then by r²SCAN's own states, at +2, +1, 0, −1 and −2, without the trapped one, the metastable (0/−1) lies 0.37 eV above the valence-band top, and (+2/−1) lies 1.02 eV above the valence-band top. A carrier in a wide orbital is counted from its band edge there, and moves with it from r²SCAN to HSE06. The energy of so spread a hole depends on the cell. At its one k-point, the perfect crystal's highest filled level lies 0.05 eV below the valence-band top.", "Another form of this crystal is 1 meV per atom lower, so this one may be unstable to a distortion that this supercell can't hold."]}, "run_times": {"this_property": ["Our DFT code, r²SCAN single point (14 atoms, 48 k-points): 7 s on 4 vCPUs (AMD EPYC).", "Our DFT code, HSE06 single point with band energies (14 atoms, 36 k-points, bands at 1 k-point): 25 s on 16 vCPUs (AMD EPYC).", "Our DFT code, r²SCAN single point with band energies (14 atoms, 90 k-points, bands at 4 k-points): 12 s on 4 vCPUs (AMD EPYC).", "Our DFT code, r²SCAN DFPT Γ-point phonons, permittivity and Born charges with their ground state (14 atoms, 48 k-points, further k-points of its own for the field's response): 28 s on 16 vCPUs (AMD EPYC).", "pydefect, finite-size charge corrections, 25 runs: 2 to 5 s each on 4 vCPUs (AMD EPYC), summing to 65 s.", "Its runs, timed or not, include those on the perfect crystal, and any on an element, but not those behind its hull of competing phases."]}}